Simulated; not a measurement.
{"formula": "LaRu2AsP", "space_group": "I4mm", "property": "relaxed structure and formation energy", "method": {"name": "r²SCAN", "program": "dft", "known_error": "On compounds other than oxides and halides in our tests, it missed measured formation enthalpies by 0.06 eV per atom and volumes by 1.6% on average. Its competing phases and elements may have used any of our builds. Put on one zero, their energies agreed within 0.13 meV per atom in nine of ten, but about one magnetic run in fifty ended in another state."}, "notes": ["A learned potential took the relaxation's first steps, and DFT finished it. No distortion of lower symmetry was looked for, except any that an order of spins or orbitals brings, so the crystal may be unstable against one.", "The hull is built from a list of measured and predicted phases of these elements, in the same method. Most of those were relaxed by a learned potential and then loosely by DFT, which in a few left the potential's cell as it was.", "In our tests the cohesive energies of 22 transition metals missed by 0.4 eV per atom on average, and a compound carries its elements' errors in proportion.", "The states at the Fermi level are averaged over about 0.1 eV.", "Our list of phases has no other structure of this formula, so none was compared."], "values": {"formation_energy_eV_per_atom": -1.013, "energy_above_hull_meV_per_atom": 26, "cohesive_energy_eV_per_atom": 5.57, "band_gap_eV": 0.0, "states_at_fermi_level_per_eV_per_atom": 0.5, "unenhanced_sommerfeld_coefficient_mJ_per_K2_per_mol_of_atoms": 1.18, "density_g_per_cm3": 8.07, "volume_Å3_per_atom": 18.39, "magnetic_order": "none", "dimensions_of_bonding": 3, "is_polar": true, "nearest_neighbours_Å": {"Ru–P": 2.31, "Ru–As": 2.43, "La–As": 3.27}, "neighbours": {"La": "4 As at 3.27 Å, 4 P at 3.30 Å and 8 Ru (4 at 3.34 and 4 at 3.50 Å) [distorted LaAs₄P₄ cube; 1 more P at 3.90 Å]", "Ru": "2 P at 2.31 Å, 2 As at 2.43 Å, 4 Ru at 2.90 Å and 4 La (2 at 3.34 and 2 at 3.50 Å) [RuP₂As₂ tetrahedron, angles 104 to 125°]", "As": "4 Ru at 2.43 Å and 4 La at 3.27 Å", "P": "4 Ru at 2.31 Å and 4 La at 3.30 Å"}, "lowest_mixture_of_other_formulas": [{"formula": "La2Ru12P7", "space_group": "P-6", "share_of_atoms": 0.6, "formation_energy_eV_per_atom": -0.792, "structure_is_from": "Alexandria"}, {"formula": "LaAs", "space_group": "Fm-3m", "share_of_atoms": 0.286, "formation_energy_eV_per_atom": -1.838, "structure_is_from": "the Materials Project"}, {"formula": "RuAs2", "space_group": "Pnnm", "share_of_atoms": 0.086, "formation_energy_eV_per_atom": -0.451, "structure_is_from": "the Materials Project"}, {"formula": "Ru", "share_of_atoms": 0.029}], "energy_above_that_mixture_meV_per_atom": 26}, "structure": {"cell": {"a": 4.095, "c": 10.97}, "sites": [["La", "2a", 0, 0, 0], ["Ru", "4b", 0, 0.5, 0.2411], ["As", "2a", 0, 0, 0.3612], ["P", "2a", 0, 0, 0.6441]], "relaxed_in": "r²SCAN", "before_relaxation": {"source": "a calculated one from the Open Quantum Materials Database", "space_group": "I4mm", "cell": {"a": 4.126, "c": 10.812}, "sites": [["La", "2a", 0, 0, 0], ["Ru", "4b", 0, 0.5, 0.2413], ["As", "2a", 0, 0, 0.3648], ["P", "2a", 0, 0, 0.6409]]}}, "notes_on_the_results": {"notes": ["Through its 4 As and 4 P, La shares faces with 4 La, edges with 4 La and 8 Ru, and corners with 16 Ru. Through its 2 As and 2 P, Ru shares edges with 4 La and 4 Ru, and corners with 8 La and 4 Ru (Ru–P/As–Ru 114 to 125°).", "The formation energy is relative to double hcp La, hcp Ru, black As (not its usual form) and black P (measured enthalpies usually start from red P or else from white P, which lies higher).", "No lower state came from starting with parallel or opposed spins."]}, "run_times": {"relaxation_and_ground_state": ["The learned potential PET-MAD, first guess at the structure, which DFT may not use (5 atoms): 9 s on 4 vCPUs (AMD EPYC).", "r²SCAN single point, 10 runs: from 7 s (5 atoms, 392 k-points, light settings) to 24 s (10 atoms, 200 k-points, spin-polarised, light settings) on 4 vCPUs (AMD EPYC), summing to 2.1 min.", "r²SCAN single point (10 atoms, 288 k-points, spin-polarised, light settings): 14 s on 16 vCPUs (AMD EPYC).", "r²SCAN relaxation (5 atoms, 400 k-points, 6 steps): 21 s on 4 vCPUs (AMD EPYC).", "r²SCAN single point with band energies (5 atoms, 512 k-points, bands at 210 k-points): 17 s on 4 vCPUs (AMD EPYC).", "Together these used 15 vCPU-minutes."]}}